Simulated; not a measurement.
{"formula": "BaTeS2", "space_group": "Imm2", "property": "relaxed structure and formation energy", "method": {"name": "r²SCAN+rVV10", "program": "dft", "known_error": "On compounds with a large volume per atom in our tests, it missed measured formation enthalpies by 0.06 eV per atom and volumes by 1.7% on average. Its competing phases and elements may have used one too. Put on one zero, their energies agreed within 0.13 meV per atom in nine of ten, but about one magnetic run in fifty ended in another state."}, "notes": ["A learned potential took the relaxation's first steps, and DFT finished it. No distortion of lower symmetry was looked for, except any that an order of spins or orbitals brings, so the crystal may be unstable against one.", "The values with spin–orbit coupling rest on a further run, with no atom moved. All the others leave it out.", "The hull is built from a list of measured and predicted phases of these elements, in the same method. Most of those were relaxed by a learned potential and then loosely by DFT, which in a few left the potential's cell as it was.", "The formation energy is relative to bcc Ba, trigonal Te and orthorhombic S₈.", "Our list of phases has no other structure of this formula, so none was compared.", "Without spin–orbit coupling, a narrow gap in r²SCAN+rVV10 of a compound of Sb, Te, Hg or Tl can be too wide as well as too narrow."], "caution": "Some of these results are doubtful; see the notes after them.", "values": {"formation_energy_eV_per_atom": -1.231, "energy_above_hull_meV_per_atom": 62, "cohesive_energy_eV_per_atom": 3.95, "band_gap_eV": 1.08, "gap_is_direct": false, "least_direct_gap_eV": 1.25, "density_g_per_cm3": 4.49, "volume_Å3_per_atom": 30.41, "magnetic_order": "none", "formation_energy_with_spin_orbit_eV_per_atom": -1.229, "band_gap_with_spin_orbit_eV": 1.04, "least_direct_gap_with_spin_orbit_eV": 1.27, "dimensions_of_bonding": 3, "is_polar": true, "nearest_neighbours_Å": {"Te–S": 2.41, "Ba–S": 3.18}, "neighbours": {"Ba": "6 S (2 at 3.18 and 4 at 3.22 Å) and 4 Te (2 at 3.65 and 2 at 3.78 Å) [2 more Te at 4.43 Å]", "Te": "2 S at 2.41 Å (94° apart) and 4 Ba (2 at 3.65 and 2 at 3.78 Å)", "S": "1 Te at 2.41 Å and 3 Ba (1 at 3.18 and 2 at 3.22 Å)"}, "lowest_mixture_of_other_formulas": [{"formula": "BaTeS3", "space_group": "Pnma", "share_of_atoms": 0.625, "formation_energy_eV_per_atom": -1.089, "structure_is_from": "the Materials Project"}, {"formula": "BaS", "space_group": "Fm-3m", "share_of_atoms": 0.25, "formation_energy_eV_per_atom": -2.448, "structure_is_from": "the Materials Project"}, {"formula": "Te", "share_of_atoms": 0.125}], "energy_above_that_mixture_meV_per_atom": 62}, "structure": {"cell": {"a": 5.018, "b": 8.851, "c": 5.477}, "sites": [["Ba", "2a", 0, 0, 0], ["Te", "2b", 0, 0.5, 0.0164], ["S", "4d", 0, 0.3016, 0.3168]], "relaxed_in": "r²SCAN+rVV10", "before_relaxation": {"source": "a calculated one from the Alexandria database", "space_group": "Cm", "cell": {"a": 7.881, "b": 7.903, "c": 4.946, "beta": 119.12}, "sites": [["Ba", "2a", 0, 0, 0], ["Te", "2a", 0.3929, 0, 0.7638], ["S", "4b", 0.1546, 0.2319, 0.6294]]}}, "notes_on_the_results": {"notes": ["The crystal's relaxation moved far from the starting structure.", "The crystal's relaxation began in space group Cm with 4 atoms in the primitive cell, and ended within 0.03 Å of the higher symmetry of space group Imm2.", "Through its 6 S, Ba shares edges with 2 Ba, and corners with 8 Ba (Ba–S–Ba 129°). That count leaves out Te.", "No moments survive from a start with parallel spins.", "The band gap is indirect, from the zone-boundary point k = (0, 1, 0) to a point near k = (0, 0.44, 0). The least direct gap lies at the zone-boundary point k = (0, 1, 0). Here k is in the reciprocal axes of the conventional cell."]}, "run_times": {"relaxation_and_ground_state": ["The learned potential PET-MAD, first guess at the structure, which DFT may not use (4 atoms): 17 s on 4 vCPUs (AMD EPYC).", "r²SCAN+rVV10 single point, 2 runs (4 atoms): 7 s (48 k-points) and 13 s (75 k-points, spin-polarised) on 4 vCPUs (AMD EPYC).", "r²SCAN+rVV10 relaxation, 2 runs (4 atoms): 15 s (72 k-points, 5 steps) and 23 s (75 k-points, 13 steps) on 4 vCPUs (AMD EPYC).", "r²SCAN+rVV10 relaxation (4 atoms, 300 k-points, 6 steps): 16 s on 16 vCPUs (AMD EPYC).", "r²SCAN+rVV10 single point with band energies, 3 runs (4 atoms, 72 k-points): from 8 s (bands at 14 k-points) to 15 s (bands at 147 k-points) on 4 vCPUs (AMD EPYC), summing to 32 s.", "r²SCAN+rVV10+SOC single point with band energies (4 atoms, 48 k-points, bands at 13 k-points): 15 s on 4 vCPUs (AMD EPYC).", "Together these used 12 vCPU-minutes."]}}